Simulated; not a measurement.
{"formula": "Mg2ZnGa9", "space_group": "P4/mmm", "property": "relaxed structure and formation energy", "method": {"name": "r²SCAN", "program": "dft", "known_error": "On alloys and other crystals with few anions or none in our tests, it missed measured formation enthalpies by 0.05 eV per atom and volumes by 1.5% on average. Its competing phases and elements may have used any of our builds. Put on one zero, their energies agreed within 0.13 meV per atom in nine of ten, but about one magnetic run in fifty ended in another state."}, "notes": ["A learned potential took the relaxation's first steps, and DFT finished it. No distortion of lower symmetry was looked for, except any that an order of spins or orbitals brings, so the crystal may be unstable against one.", "The hull is built from a list of measured and predicted phases of these elements, in the same method. Most of those were relaxed by a learned potential and then loosely by DFT, which in a few left the potential's cell as it was.", "The states at the Fermi level are averaged over about 0.1 eV.", "A label such as Ga1 counts that element's sites, in the structure's order.", "The formation energy is relative to hcp Mg, hcp Zn and α-Ga.", "Our list of phases has no other structure of this formula, so none was compared."], "caution": "Some of these results are doubtful; see the notes after them.", "values": {"formation_energy_eV_per_atom": 0.019, "energy_above_hull_meV_per_atom": 100, "cohesive_energy_eV_per_atom": 2.52, "band_gap_eV": 0.0, "states_at_fermi_level_per_eV_per_atom": 0.31, "unenhanced_sommerfeld_coefficient_mJ_per_K2_per_mol_of_atoms": 0.72, "density_g_per_cm3": 5.86, "volume_Å3_per_atom": 17.5, "magnetic_order": "none", "dimensions_of_bonding": 3, "is_polar": false, "nearest_neighbours_Å": {"Ga–Ga": 2.88, "Zn–Ga": 2.88, "Mg–Ga": 2.9}, "neighbours": {"Mg": "12 Ga (4 at 2.90, 4 at 2.93 and 4 at 2.95 Å) [cuboctahedron]", "Zn": "12 Ga (8 at 2.88 and 4 at 2.90 Å) [cuboctahedron]", "Ga1": "8 Ga at 2.88 Å and 4 Zn at 2.90 Å [cuboctahedron]", "Ga2": "8 Ga at 2.90 Å and 4 Mg at 2.93 Å [cuboctahedron]", "Ga3": "8 Ga (4 at 2.90 and 4 at 2.98 Å) and 4 Mg at 2.90 Å [cuboctahedron]", "Ga4": "2 Zn at 2.88 Å, 8 Ga (2 at 2.88, 4 at 2.90 and 2 at 2.98 Å) and 2 Mg at 2.95 Å [cuboctahedron]"}, "lowest_mixture_of_other_formulas": [{"formula": "Mg2Ga5", "space_group": "I4/mmm", "share_of_atoms": 0.53, "formation_energy_eV_per_atom": -0.137, "structure_is_from": "the Materials Project"}, {"formula": "Ga", "share_of_atoms": 0.371}, {"formula": "Mg2Zn11", "space_group": "Pm-3", "share_of_atoms": 0.099, "formation_energy_eV_per_atom": -0.084, "structure_is_from": "the Materials Project"}], "energy_above_that_mixture_meV_per_atom": 100}, "structure": {"cell": {"a": 4.105, "c": 12.459}, "sites": [["Mg", "2g", 0, 0, 0.3324], ["Zn", "1a", 0, 0, 0], ["Ga", "1c", 0.5, 0.5, 0], ["Ga", "2e", 0, 0.5, 0.5], ["Ga", "2h", 0.5, 0.5, 0.3353], ["Ga", "4i", 0, 0.5, 0.1618]], "relaxed_in": "r²SCAN", "before_relaxation": {"source": "a calculated one from the Alexandria database", "space_group": "P4/mmm", "cell": {"a": 4.185, "c": 12.588}, "sites": [["Mg", "2g", 0, 0, 0.3326], ["Zn", "1a", 0, 0, 0], ["Ga", "1c", 0.5, 0.5, 0], ["Ga", "2e", 0, 0.5, 0.5], ["Ga", "2h", 0.5, 0.5, 0.3348], ["Ga", "4i", 0, 0.5, 0.1622]]}}, "notes_on_the_results": {"notes": ["In a separate calculation of its elastic constants at 0 K, a strain lowered the structure's energy, so it came out mechanically unstable. These values are for it undistorted.", "The relaxed crystal is itself among the listed phases, one from Alexandria.", "No moments survive from a start with parallel spins."]}, "run_times": {"relaxation_and_ground_state": ["The learned potential PET-MAD, first guess at the structure, which DFT may not use (12 atoms): 13 s on 4 vCPUs (AMD EPYC).", "r²SCAN single point, 4 runs (12 atoms): from 10 s (144 k-points, light settings) to 18 s (432 k-points) on 4 vCPUs, summing to 57 s.", "r²SCAN relaxation (12 atoms, 243 k-points, 6 steps): 8 s on 16 vCPUs (AMD EPYC).", "r²SCAN single point with band energies (12 atoms, 196 k-points, bands at 123 k-points): 9 s on 16 vCPUs (AMD EPYC).", "Together these used 9.2 vCPU-minutes."]}}